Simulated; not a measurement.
{"formula": "Y2PtGa8", "space_group": "P4/mmm", "property": "electric field gradients and quadrupole couplings", "method": {"name": "r²SCAN", "program": "dft", "known_error": "In our tests on 74 crystals, 83 quadrupole couplings of various elements lay typically 10% from the measured ones, and within 25% four times in five, though small ones can be far off."}, "notes": ["Spin–orbit coupling is left out, which can move the gradients at and beside Pt. In our tests it moved some heavy elements' by next to nothing, and Bi's in Bi₂Se₃ by over half."], "caution": "Some of these results are doubtful; see the notes after them.", "values": {"sites": null}, "structure": {"cell": {"a": 4.314, "c": 11.045}, "sites": [["Y", "2g", 0, 0, 0.3108], ["Pt", "1a", 0, 0, 0], ["Ga", "2e", 0, 0.5, 0.5], ["Ga", "2h", 0.5, 0.5, 0.3029], ["Ga", "4i", 0, 0.5, 0.126]], "relaxed_in": "r²SCAN", "starting_structure": "a calculated one from the Alexandria database"}, "ground_state": {"method": "r²SCAN", "program": "dft", "energy_above_hull_meV_per_atom": 34, "magnetic_order": "none"}, "notes_on_the_results": {"notes": ["The gradients are for atoms at rest. Vzz is the tensor's principal value of largest size, in 10²¹ V/m², and η its asymmetry. A site's number counts its element's sites in the structure's order. None is given as a value, since a gradient at Pt didn't settle.", "The gradient at Pt didn't settle, since its Vzz of about +1.14 changes by 0.50 on a coarser mesh of k-points.", "Vzz at other sites: Y −0.28, Ga1 +8.30, Ga2 +4.90, Ga3 +11.0.", "At another element's site that isn't called unsure, a coarser mesh of k-points may change the gradient by up to a quarter, or by 0.04 × 10²¹ V/m² where it is small."]}, "run_times": {"this_property": ["r²SCAN single point with electric field gradients (11 atoms, 968 k-points, 800 eV cutoff): 41 s on 16 vCPUs (AMD EPYC).", "r²SCAN single point with electric field gradients (11 atoms, 432 k-points, 800 eV cutoff): 74 s on 4 vCPUs (AMD EPYC).", "Together these used 16 vCPU-minutes."]}}